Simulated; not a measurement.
{"formula": "NbCrCo", "space_group": "Amm2", "property": "relaxed structure and formation energy", "method": {"name": "r²SCAN", "program": "dft", "known_error": "On magnetic metals in our tests, it missed measured formation enthalpies by 0.08 eV per atom and volumes by 2% on average. Its competing phases and elements may have used any of our builds. Put on one zero, their energies agreed within 0.13 meV per atom in nine of ten, but about one magnetic run in fifty ended in another state."}, "notes": ["A learned potential took the relaxation's first steps, and DFT finished it. No distortion of lower symmetry was looked for, except any that an order of spins or orbitals brings, so the crystal may be unstable against one.", "The hull is built from a list of measured and predicted phases of these elements, in the same method. Most of those were relaxed by a learned potential and then loosely by DFT, which in a few left the potential's cell as it was.", "In our tests the cohesive energies of 22 transition metals missed by 0.4 eV per atom on average, and a compound carries its elements' errors in proportion.", "The states at the Fermi level are averaged over about 0.1 eV.", "A label such as Nb1 counts that element's sites, in the structure's order.", "The formation energy is relative to bcc Nb, antiferromagnetic bcc Cr and ferromagnetic fcc Co (lower in r²SCAN than its usual form).", "Our list of phases has no other structure of this formula, so none was compared.", "r²SCAN puts the magnetic metals Cr, Fe and Co too low in energy beside many of their compounds, so one that has been made can seem unstable, most of all where that element is among its competing phases. In our tests, the formation energies of CoSb, Co₂P, Zr₂Co, HfCo₂, FeGe, FeSi and Cr₃Si lay about 0.1 to 0.2 eV per atom above measured ones, but those of Pt's alloys with Cr or Fe (CrPt₃, FePt, FePt₃ and Fe₃Pt) lay about as far below.", "r²SCAN can give a metal moments that are too large, or that the real one lacks, and can choose the wrong order."], "caution": "Some of these results are doubtful; see the notes after them.", "structure": {"cell": {"a": 7.981, "b": 4.808, "c": 8.348}, "sites": [["Nb", "4c", 0.191, 0, 0], ["Nb", "4c", 0.3155, 0, 0.332], ["Cr", "2a", 0, 0, 0.4953], ["Cr", "2b", 0.5, 0, 0.8294], ["Cr", "4d", 0, 0.244, 0.2509], ["Co", "4c", 0.2502, 0, 0.6645], ["Co", "4e", 0.5, 0.246, 0.0797]], "relaxed_in": "r²SCAN", "before_relaxation": {"source": "a calculated one, made by putting other elements into a structure from the Materials Project or the Crystallography Open Database and relaxing it with the learned potential PET-OMat", "space_group": "Amm2", "cell": {"a": 8.04, "b": 4.833, "c": 8.224}, "sites": [["Nb", "4c", 0.1889, 0, 0], ["Nb", "4c", 0.3187, 0, 0.3324], ["Cr", "2a", 0, 0, 0.4917], ["Cr", "2b", 0.5, 0, 0.8271], ["Cr", "4d", 0, 0.2442, 0.2509], ["Co", "4c", 0.2557, 0, 0.6649], ["Co", "4e", 0.5, 0.2464, 0.0709]]}}, "values": {"formation_energy_eV_per_atom": 0.037, "energy_above_hull_meV_per_atom": 121, "cohesive_energy_eV_per_atom": 4.85, "band_gap_eV": 0.0, "states_at_fermi_level_per_eV_per_atom": 0.9, "unenhanced_sommerfeld_coefficient_mJ_per_K2_per_mol_of_atoms": 2.12, "density_g_per_cm3": 8.45, "volume_Å3_per_atom": 13.35, "magnetic_order": "ferromagnetic", "kind_of_order_is_decided_in_this_method": false, "net_moment_μB_per_formula_unit": 1.84, "dimensions_of_bonding": 3, "is_polar": true, "nearest_neighbours_Å": {"Cr–Cr": 2.35, "Co–Co": 2.37, "Cr–Co": 2.4, "Nb–Co": 2.81}, "neighbours": {"Nb1": "5 Co (4 at 2.81 and 1 at 2.84 Å), 7 Cr (2 at 2.84, 3 at 2.85 and 2 at 2.86 Å) and 4 Nb (1 at 2.94, 2 at 2.95 and 1 at 3.05 Å)", "Nb2": "7 Co (3 at 2.82 and 4 at 2.83 Å), 5 Cr (2 at 2.82 and 3 at 2.86 Å) and 4 Nb (1 at 2.94 and 3 at 2.95 Å)", "Cr1 and Cr3": "4 Cr at 2.35 to 2.46 Å, 2 Co at 2.45 Å and 6 Nb at 2.84 to 2.86 Å [icosahedron]", "Cr2": "6 Co (2 at 2.40 and 4 at 2.42 Å) and 6 Nb (4 at 2.82 and 2 at 2.85 Å) [icosahedron]", "Co1": "4 Cr (1 at 2.42 and 3 at 2.45 Å), 2 Co at 2.44 Å and 6 Nb at 2.81 to 2.84 Å [icosahedron]", "Co2": "4 Co (1 at 2.37 and 3 at 2.44 Å), 2 Cr at 2.40 and 2.42 Å and 6 Nb (2 at 2.81, 2 at 2.82 and 2 at 2.83 Å) [icosahedron]"}, "lowest_mixture_of_other_formulas": [{"formula": "NbCo", "space_group": "Pm-3m", "share_of_atoms": 0.667, "formation_energy_eV_per_atom": -0.127, "structure_is_from": "the Materials Project"}, {"formula": "Cr", "share_of_atoms": 0.333}], "energy_above_that_mixture_meV_per_atom": 121}, "notes_on_the_results": {"notes": ["The magnetic order is undecided, since the lowest states are too close to rank with confidence."]}, "run_times": {"relaxation_and_ground_state": ["The learned potential PET-OMat, first guess at the structure, which DFT may not use (12 atoms): 7 s on 4 vCPUs (AMD EPYC).", "r²SCAN single point, 2 runs (12 atoms, spin-polarised): 33 s (75 k-points) and 2.6 min (600 k-points) on 4 vCPUs (Intel Xeon 6975P-C).", "r²SCAN single point (12 atoms, 600 k-points, spin-polarised): 39 s on 16 vCPUs (AMD EPYC).", "r²SCAN relaxation (12 atoms, 256 k-points, spin-polarised, 8 steps): 6 s on one H100 GPU.", "r²SCAN relaxation (12 atoms, 256 k-points, 7 steps): 55 s on 4 vCPUs (Intel Xeon 6975P-C).", "r²SCAN single point (12 atoms, 320 k-points, light settings): 26 s on 4 vCPUs (AMD EPYC).", "r²SCAN single point, 41 runs (spin-polarised): from 15 s (12 atoms, 320 k-points, light settings) to 1.8 min (24 atoms, 160 k-points, light settings) on 16 vCPUs (AMD EPYC), summing to 31 min.", "r²SCAN single point, 5 runs (spin-polarised, light settings): from 2.5 min to 8.1 min (both of those: 24 atoms, 160 k-points) on 16 vCPUs (AMD EPYC), summing to 22 min.", "r²SCAN relaxation, 4 runs (spin-polarised): from 35 s (12 atoms, 256 k-points, 6 steps) to 2.1 min (24 atoms, 128 k-points, 7 steps) on 16 vCPUs (AMD EPYC), summing to 4.7 min.", "r²SCAN single point with band energies (12 atoms, 600 k-points, bands at 233 k-points, spin-polarised): 5 s on one H100 GPU.", "Together these used 16 vCPU-hours and 12 s of an H100."]}}